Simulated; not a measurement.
{"formula": "Ba2BiTaO6", "space_group": "C2/m", "property": "quasiparticle band gap", "method": {"name": "G₀W₀ from r²SCAN, without phonons or spin–orbit coupling, but for the values that name the coupling", "program": "dft", "known_error": "In our tests on 47 oxides of early transition metals, G₀W₀ from r²SCAN was nearly always too wide: by 0.3 eV on average against ten band gaps, and by 1.2 against 37 edges of absorption. With Ti, V or Cr that is probably partly because our basis is incomplete."}, "notes": ["For the gap with spin–orbit coupling, each band edge is moved as the coupling moves it in r²SCAN.", "Excitons absorb light below this gap: by some tens of meV in a covalent semiconductor, by up to several tenths of an eV in an oxide, and by 1 to 4 eV where molecular ions or separate groups, such as NO₂⁻ or VO₄³⁻, hold them.", "The DFT code gives the quasiparticle levels, and our own scripts extrapolate them in plane waves and k-points and interpolate them onto a denser mesh of k-points.", "Coordinates of k are in the reciprocal axes of the conventional cell."], "structure": {"cell": {"a": 10.462, "b": 6.046, "c": 6.11, "beta": 125.29}, "sites": [["Ba", "4i", 0.2488, 0, 0.7442], ["Bi", "2a", 0, 0, 0], ["Ta", "2d", 0, 0.5, 0.5], ["O", "4i", 0.2712, 0, 0.2073], ["O", "8j", 0.0347, 0.2678, 0.3073]], "relaxed_in": "r²SCAN", "starting_structure": "a calculated one from the Materials Project"}, "values": {"band_gap_eV": 3.86, "gap_type": "indirect, but nearly direct", "valence_top_at": "zone-boundary point k = (0.5, 0.5, 0)", "conduction_bottom_at": "zone-boundary point k = (1, 0, −0.5)", "least_direct_gap_eV": 3.92, "least_direct_gap_at": "zone-boundary point k = (1, 0, −0.5)", "numerical_error_eV": 0.11, "quasiparticle_weight_at_valence_top": 0.78, "quasiparticle_weight_at_conduction_bottom": 0.81, "gap_between_the_same_states_in_r²SCAN_eV": 2.84, "gap_between_the_same_states_with_bare_exchange_eV": 10.4, "band_gap_with_spin_orbit_eV": 3.27, "least_direct_gap_with_spin_orbit_eV": 3.33}, "measured": ["Measured on Ba2TaBiO6 (R-3): band gap 3.2 eV (film, 40 nm, optical absorption)."], "ground_state": {"method": "r²SCAN", "program": "dft", "energy_above_hull_meV_per_atom": 10, "band_gap_eV": 2.84, "band_gap_with_spin_orbit_eV": 2.25, "magnetic_order": "none"}, "notes_on_the_results": {"notes": ["On 64 k-points, with the screening and the empty bands cut off at 100 eV, G₀W₀'s gap is an unconverged 3.51 eV. Extrapolating the mesh, from 27 and 64 points, changes that by −0.01 eV. Extrapolating the basis, by runs with harder PAW files and cutoffs of up to 260 eV on a coarser mesh, and by a remainder that is fitted to higher cutoffs in small cells, changes it by +0.37 eV. The numerical error is about ±0.11 eV, mostly from carrying the basis's effect from the coarser mesh to the edge states."]}, "run_times": {"this_property": ["G₀W₀@r²SCAN quasiparticle energies with their ground state, 5 runs (10 atoms): from 9 s (4 k-points, 400 bands, 100 eV screening cutoff) to 27 s (4 k-points, 812 bands, 165 eV screening cutoff) on 4 vCPUs (AMD EPYC), summing to 92 s.", "G₀W₀@r²SCAN quasiparticle energies with their ground state, 2 runs (10 atoms): 16 s (4 k-points, 1,555 bands, 260 eV screening cutoff) and 20 s (4×4×4 k-mesh, 400 bands, 100 eV screening cutoff) on 16 vCPUs (AMD EPYC).", "r²SCAN single point with band energies, 2 runs (10 atoms, 4×4×4 k-mesh): 9 s (bands at 14 k-points) and 11 s (bands at 13 k-points) on 4 vCPUs (AMD EPYC).", "r²SCAN+SOC single point with band energies (10 atoms, 4×4×4 k-mesh, with a search for the band edges over many further k-points): 10 s on 16 vCPUs (AMD EPYC).", "Together these used 20 vCPU-minutes."]}}